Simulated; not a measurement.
{"formula": "Tl2Te", "space_group": "C2/c", "property": "a calculation that gave no result", "of": "relaxed structure and ground state", "method": {"name": "vdW-DF3-opt2", "program": "VASP 6.6.1", "in_general": "The crystal is relaxed with density functional theory in VASP, a plane-wave PAW code, using vdW-DF3-opt2, a nonlocal van der Waals functional, with spin. DFT starts from a learned potential's guess (PET-MAD or PET-OMat) where that lies near the starting structure, and from the starting structure too where the guess goes far. A few collinear magnetic orders are tried wherever a moment survives, and the relaxation keeps the starting symmetry unless such an order lowers it. All this is at 0 K, for perfectly ordered crystals, without zero-point energy, spin–orbit coupling or a Hubbard U. VASP gives the energies, forces and stresses, and our own optimiser moves the atoms and the cell, with the stress corrected for the finite cutoff."}, "notes": ["Its times may leave out other runs that it had begun."], "structure": {"relaxed_in": null, "starting_structure": "a measured one from the Crystallography Open Database", "before_relaxation": {"space_group": "C2/c", "cell": {"a": 15.662, "b": 8.987, "c": 31.196, "beta": 100.76}, "sites": [["Tl", "8f", 0.0086, 0.2388, 0.1425], ["Tl", "8f", 0.0395, 0.2594, 0.8078], ["Tl", "8f", 0.083, 0.0902, 0.5849], ["Tl", "8f", 0.083, 0.4103, 0.9298], ["Tl", "8f", 0.1055, 0.4425, 0.2383], ["Tl", "8f", 0.1348, 0.4749, 0.036], ["Tl", "8f", 0.1456, 0.0757, 0.0003], ["Tl", "8f", 0.1486, 0.0452, 0.695], ["Tl", "8f", 0.195, 0.0964, 0.3124], ["Tl", "8f", 0.2144, 0.2439, 0.4379], ["Tl", "8f", 0.2205, 0.2372, 0.1204], ["Te", "4e", 0, 0.0988, 0.25], ["Te", "8f", 0.0317, 0.2437, 0.4825], ["Te", "8f", 0.1048, 0.41, 0.6284], ["Te", "8f", 0.1131, 0.0634, 0.895], ["Te", "8f", 0.1584, 0.434, 0.3511], ["Te", "8f", 0.2307, 0.2498, 0.774]]}}, "notes_on_the_results": {"notes": ["It was stopped before it finished."]}, "run_times": {"this_calculation": ["The learned potential PET-MAD, first guess at the structure, which DFT may not use (66 atoms): 12 s on 4 vCPUs (Intel Xeon).", "VASP, vdW-DF3-opt2 single point, 2 runs (66 atoms, 4 k-points, spin-polarised, light settings): 50 to 94 min each on 32 vCPUs (AMD EPYC).", "The learned potential PET-OMat, finite-difference Hessian to precondition DFT's relaxation, 3 runs (66 atoms): 17 to 28 s each on 4 vCPUs (Intel Xeon), summing to 70 s.", "VASP, vdW-DF3-opt2 relaxation, 3 runs (66 atoms): from 89 min (12 k-points, 3 steps) to 5.3 h (9 k-points, 8 steps) on 32 vCPUs, summing to 9.7 h.", "VASP, vdW-DF3-opt2 single point with band energies, unfinished (66 atoms, 12 k-points): 10 h on 32 vCPUs (Intel Xeon).", "Together these used 707 vCPU-hours."]}}